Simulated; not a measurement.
{"formula": "EuSi(PO4)2", "space_group": "C2/m", "property": "band gap", "method": {"name": "HSE06, without phonons or spin–orbit coupling", "program": "our DFT code", "known_error": "In our tests on three rock-salt chalcogenides of divalent europium, HSE06's gap was 1 to 1.5 eV narrower than the measured one, and we have no test on its other compounds."}, "notes": ["The least direct gap is taken within one spin.", "With divalent europium this gap depends on the code: VASP's is usually about 0.3 eV narrower than our DFT code's.", "HSE06's band edges were sought on its k-mesh, at points where the ground state's bands lie at or near their edges, and where its own levels pointed to a narrower gap. So a place that symmetry doesn't fix is usually taken from those bands, and is only rough.", "HSE06 with spin–orbit coupling isn't set up here for magnets.", "Coordinates of k are in the reciprocal axes of the conventional cell.", "The remaining notes are on the crystal's structure and ground state.", "r²SCAN can make the volume of a compound of divalent Eu 5% too small.", "r²SCAN puts europium's filled 4f states too high, so the real gap may be much wider than r²SCAN's.", "r²SCAN can choose the wrong magnetic order, or give one to a crystal that really has none."], "caution": "The crystal's structure or ground state is in some doubt; see the notes after the results.", "values": {"band_gap_eV": 3.79, "gap_type": "indirect, but nearly direct", "valence_top_at": "near k = (0, 0.57, 0)", "conduction_bottom_at": "Γ", "least_direct_gap_eV": 3.82, "least_direct_gap_at": "Γ", "band_gap_with_spin_orbit_eV": null}, "structure": {"cell": {"a": 7.776, "b": 4.972, "c": 7.269, "beta": 94.3}, "sites": [["Eu", "2a", 0, 0, 0], ["Si", "2c", 0, 0, 0.5], ["P", "4i", 0.3655, 0, 0.7017], ["O", "4i", 0.2199, 0, 0.5504], ["O", "4i", 0.314, 0, 0.8977], ["O", "8j", 0.0212, 0.2471, 0.324]], "relaxed_in": "r²SCAN", "starting_structure": "a calculated one from the Open Quantum Materials Database"}, "ground_state": {"method": "r²SCAN", "program": "our DFT code", "energy_above_hull_meV_per_atom": 32, "band_gap_eV": 1.42, "magnetic_order": "ferromagnetic", "kind_of_order_is_decided_in_this_method": false}, "notes_on_the_results": {"notes": ["Both edges belong to the majority spin.", "The remaining notes are on the crystal's structure and ground state.", "Going by its formulas, the lowest mixture of competing phases holds more trivalent Eu than the crystal does. r²SCAN binds that ion too weakly, and so puts the crystal too low against that mixture.", "The magnetic order is undecided, since the lowest states are too close to rank with confidence.", "The gap depends on the order: in r²SCAN and on the same k-points, another state, with opposed spins and no net moment, has a gap that is 0.11 eV wider."]}, "run_times": {"this_property": ["Our DFT code, HSE06 single point with band energies (12 atoms, 63 k-points, bands at 6 k-points, spin-polarised): 22 s on 16 vCPUs (Intel Xeon)."]}}